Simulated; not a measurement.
{"series": "Loss of iBu from M(iBu)(NMe2)3 as a radical, in the gas", "what_changes": "the central atom, M", "about": "These values are gathered from the members' own records, and the series may have further members that aren't given here. A pair of members is compared in the methods that have both. The methods disagree on it if two put it in opposite orders, each by more than any stated margin, and it's otherwise too close to tell if one is within that margin. Signs are counted likewise. A percentage is null where the mean size is within the margin. Agreement between methods doesn't show that they're right.", "quantities": [{"quantity": "the reaction's enthalpy at 298 K, in kJ/mol", "methods_and_checks": [{"for": ["Ti(iBu)(NMe2)3", "Zr(iBu)(NMe2)3", "Hf(iBu)(NMe2)3"], "about": "Single points, in Gaussian bases, on PBE0-D3(BJ) structures, with shared vibrational and spin–orbit terms. CCSD(T) is in a triple-zeta basis, with MP2's correction to quadruple zeta. A member may never have been made. The check that follows covers only the members that are marked as within it. On 30 measured transition metals' bond enthalpies (nearly all to F, Cl or methyl, and none of them to Zr or Hf), ωB97M-V is off by a mean of 18 kJ/mol (4.8%), and passes the marks that were set beforehand."}, {"for": ["Si(iBu)(NMe2)3"], "about": "Single points, in Gaussian bases, on PBE0-D3(BJ) structures, with shared vibrational and spin–orbit terms. CCSD(T) is in a triple-zeta basis, with MP2's correction to quadruple zeta. A member may never have been made. The check that follows covers only the members that are marked as within it. On 36 measured main-group bond enthalpies (nearly all to H, halogens or alkyls, and none of them to Ga or In), ωB97M-V is off by a mean of 10 kJ/mol (3.1%), and passes the marks that were set beforehand."}], "members": [{"member": "Ti(iBu)(NMe2)3", "note": "It's within the check.", "ωB97M-V": 251.6, "PBE0-D3(BJ)": 247.3, "r²SCAN-D4": 250.5, "ωB97M(2)": 269.6, "CCSD(T)": 275.7}, {"member": "Zr(iBu)(NMe2)3", "ωB97M-V": 299.0, "PBE0-D3(BJ)": 280.9, "r²SCAN-D4": 266.9, "ωB97M(2)": 297.0, "CCSD(T)": 295.4}, {"member": "Hf(iBu)(NMe2)3", "ωB97M-V": 326.2, "PBE0-D3(BJ)": 305.3, "r²SCAN-D4": 290.5, "ωB97M(2)": 325.5}, {"member": "Si(iBu)(NMe2)3", "note": "It's within the check.", "ωB97M-V": 382.7, "PBE0-D3(BJ)": 352.9, "r²SCAN-D4": 332.8, "ωB97M(2)": 378.7, "CCSD(T)": 372.9}], "agreement": {"margin": 4.0, "all methods": {"on_each_member's_sign": {"agree": 4, "disagree": 0}, "on_each_pair's_order": {"agree": 6, "disagree": 0}}, "PBE0-D3(BJ) against ωB97M-V": {"on_each_member's_sign": {"agree": 4, "disagree": 0}, "on_each_pair's_order": {"agree": 6, "disagree": 0}, "mean_difference": -18.3, "mean_absolute_difference_as_percent_of_the_mean_size": 5.8, "mean_absolute_difference_in_changes_between_members_as_percent_of_their_mean_size": 18.9}, "r²SCAN-D4 against ωB97M-V": {"on_each_member's_sign": {"agree": 4, "disagree": 0}, "on_each_pair's_order": {"agree": 6, "disagree": 0}, "mean_difference": -29.7, "mean_absolute_difference_as_percent_of_the_mean_size": 9.4, "mean_absolute_difference_in_changes_between_members_as_percent_of_their_mean_size": 35.7}, "ωB97M(2) against ωB97M-V": {"on_each_member's_sign": {"agree": 4, "disagree": 0}, "on_each_pair's_order": {"agree": 6, "disagree": 0}, "mean_difference": 2.83, "mean_absolute_difference_as_percent_of_the_mean_size": 2.0, "mean_absolute_difference_in_changes_between_members_as_percent_of_their_mean_size": 16.0}, "CCSD(T) against ωB97M-V": {"on_each_member's_sign": {"agree": 3, "disagree": 0}, "on_each_pair's_order": {"agree": 3, "disagree": 0}, "mean_difference": 3.57, "mean_absolute_difference_as_percent_of_the_mean_size": 4.0, "mean_absolute_difference_in_changes_between_members_as_percent_of_their_mean_size": 25.9}}}, {"quantity": "the length of the bond that breaks, in Å", "methods_and_checks": ["Relaxed in PBE0-D3(BJ), in the DFT code. On 33 measured gas-phase bond lengths, PBE0-D3(BJ) is off by a mean of 0.009 Å (0.5%), and passes the marks that were set beforehand."], "members": [{"member": "Ti(iBu)(NMe2)3", "PBE0-D3(BJ)": 2.118}, {"member": "Zr(iBu)(NMe2)3", "PBE0-D3(BJ)": 2.27}, {"member": "Hf(iBu)(NMe2)3", "PBE0-D3(BJ)": 2.247}, {"member": "Si(iBu)(NMe2)3", "PBE0-D3(BJ)": 1.878}]}]}